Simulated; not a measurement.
{"formula": "Ag3Bi3GeS8", "space_group": "R-3m", "property": "spin–orbit splittings at the band edges", "method": {"name": "r²SCAN with spin–orbit coupling", "program": "dft", "known_error": "In our tests on 11 semiconductors with no atom heavier than tellurium, r²SCAN's split-off energies were typically 5% under the measured ones (in Carrier and Wei, arXiv:cond-mat/0403409), while its gaps are usually too narrow, and its spin splittings have had only one test against measurement (Sakano et al., arXiv:1205.3005)."}, "notes": ["The bands, and so the gap, were made self-consistent with spin–orbit coupling, with no atom moved.", "The crystal has an inversion, which with time reversal keeps every level twofold, so no band's spins are split.", "Coordinates of k are in the reciprocal axes of the conventional cell.", "The remaining notes are on the crystal's structure and ground state.", "r²SCAN puts Cu's and Ag's filled d levels too high, so such a compound's gap is typically 0.6 to 1.1 eV too narrow, and can close."], "structure": {"cell": {"a": 7.911, "c": 19.024}, "sites": [["Ag", "9d", 0.5, 0, 0.5], ["Bi", "9e", 0.5, 0, 0], ["Ge", "3a", 0, 0, 0], ["S", "6c", 0, 0, 0.2478], ["S", "18h", 0.1448, 0.8552, 0.0768]], "relaxed_in": "r²SCAN", "starting_structure": "a calculated one from the Alexandria database"}, "values": {"r²SCAN_gap_without_the_coupling_eV": 0.35, "r²SCAN_gap_with_the_coupling_eV": 0.31, "valence_top_at": "zone-boundary point k = (0, 0.5, 1)", "conduction_bottom_at": "near k = (0, 0, 0.31)", "valence_spin_splitting_meV": 0, "valence_spin_splitting_coefficient_α_eV_Å": 0, "conduction_spin_splitting_meV": 0, "conduction_spin_splitting_coefficient_α_eV_Å": 0}, "ground_state": {"method": "r²SCAN", "program": "dft", "energy_above_hull_meV_per_atom": 74, "magnetic_order": "none"}, "notes_on_the_results": {"notes": ["Without the coupling, neither edge is a threefold level that lies clear of the other bands, so no split-off energy is given."]}, "run_times": {"this_property": ["r²SCAN+SOC single point with band energies (15 atoms, 50 k-points, with a search for the band edges over many further k-points): 16 s on 16 vCPUs (AMD EPYC)."]}}